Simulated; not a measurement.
{"formula": "MgNiW2O8", "space_group": "P1", "property": "effective masses", "method": {"name": "r²SCAN+U without spin–orbit coupling or phonons, as the bare bands' conductivity masses, averaged over each edge's carriers at 300 K", "program": "The DFT code and BoltzTraP2 26.3.1"}, "notes": ["A carrier's mass is the harmonic mean over directions.", "The distance to the next band is the least at one k-point, among the states within 0.1 eV of the edge.", "Spin–orbit coupling on its heavy atoms can change the masses markedly.", "The moments are held in their order, which a real crystal may have lost at 300 K. Another order, even of nearly the same energy, can halve or double a heavy mass.", "These masses can depend strongly on the U, and with the same U two codes differed by a quarter in one of our tests. Real carriers in such a crystal may hop as small polarons, which are left out.", "The remaining notes are on the crystal's structure and ground state.", "In our tests on oxides of divalent Mn or Ni, the gap in r²SCAN with a U was mostly too narrow, by up to 1.8 eV.", "r²SCAN+U can choose the wrong magnetic order, or give one to a crystal that really has none."], "caution": "Some of these results are doubtful; see the notes after them.", "values": {"electron_mass_mₑ": 7.2, "electron_masses_by_direction_mₑ": {"at 20° from c": 4.0, "at 15° from [11−1]": 9.0, "at 23° from the normal to the bc plane": 18}, "electron_density_of_states_mass_mₑ": 12, "effective_density_of_conduction_states_at_300_K_per_cm3": 1e+21, "distance_to_the_next_conduction_band_of_its_spin_eV": 0.02, "hole_mass_mₑ": 3.2, "hole_masses_by_direction_mₑ": {"at 5° from [01−1]": 1.5, "at 18° from [101]": 6.0, "at 15° from [1−1−1]": 10}, "hole_density_of_states_mass_mₑ": 6.6, "effective_density_of_valence_states_at_300_K_per_cm3": 4.2e+20, "distance_to_the_next_valence_band_of_its_spin_eV": 0.07}, "structure": {"cell": {"a": 4.919, "b": 5.709, "c": 5.769, "alpha": 69.64, "beta": 88.72, "gamma": 64.58}, "sites": [["Mg", "1a", 0, 0, 0], ["Ni", "1a", 0.5245, 0.9607, 0.6961], ["W", "1a", 0.2961, 0.426, 0.0394], ["W", "1a", 0.7614, 0.482, 0.3871], ["O", "1a", 0.1976, 0.2509, 0.3762], ["O", "1a", 0.2597, 0.2039, 0.8978], ["O", "1a", 0.2964, 0.7228, 0.7941], ["O", "1a", 0.3588, 0.6677, 0.2501], ["O", "1a", 0.7044, 0.2381, 0.1619], ["O", "1a", 0.7483, 0.2008, 0.653], ["O", "1a", 0.7751, 0.7057, 0.5234], ["O", "1a", 0.8587, 0.6876, 0.0411]], "relaxed_in": "r²SCAN+U (U = 2.4 eV on Ni and 3 eV on W)", "starting_structure": "a calculated one from the Materials Project"}, "ground_state": {"method": "r²SCAN+U", "program": "dft", "energy_above_hull_meV_per_atom": 52, "magnetic_order": "antiferromagnetic"}, "notes_on_the_results": {"notes": ["The magnetic cell is twice as large as the crystal's primitive cell. That folds the bands, so the next band can be the same one, brought from another wavevector.", "The remaining notes are on the crystal's structure and ground state.", "Learned potentials relaxed some other structures of this formula and put them higher, and DFT didn't calculate them, so one may still be lower."], "on_the_method": {"known_error": "We have no test on magnets or on bands as narrow as its electrons' and holes', whose masses depend strongly on the functional and the U, and whose real carriers often hop as small polarons."}}, "run_times": {"this_property": ["r²SCAN+U single point with band energies, 6 runs (24 atoms, 168 k-points, spin-polarised): from 59 s (bands at 1 k-point) to 2.9 min (bands at 267 k-points) on 16 vCPUs (AMD EPYC), summing to 13 min.", "BoltzTraP2, band interpolation and Boltzmann transport (24 atoms, 18 bands, 647 irreducible k-points): 19 s on 4 vCPUs (AMD EPYC).", "Together these used 3.4 vCPU-hours."]}}